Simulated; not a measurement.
{"formula": "Ca3Pd7P4", "space_group": "C2/m", "property": "Bader charges", "method": {"name": "r²SCAN, with Bader's analysis of the density", "program": "our DFT code", "known_error": "In our tests on over 100 crystals, our DFT code's and VASP's mean charges of an element differed by 0.01 e in the median, and by about 0.3 e at most, in perchlorates, where our DFT code's match a calculation with all the electrons."}, "notes": ["Sites are numbered by element in the order of the structure's list, and are given only where an element's atoms differ by 0.05 e or more.", "A Bader charge is not an oxidation state: in a salt it's usually smaller, and in an alloy it also counts how the atoms share the space.", "Our own script averages the atoms' charges, and gives any maximum of the density on a bond between two like atoms of a non-metal or metalloid to those atoms.", "Electrons between the atoms, as in an electride, count as an atom's unless the density has a maximum there."], "values": {"mean_charges_e": {"Ca": 1.4, "Pd": -0.3, "P": -0.53}, "charges_of_unlike_sites_e": {"Pd1": -0.42, "Pd2": -0.28, "Pd3": -0.26, "Pd4": -0.29}, "mean_basin_volumes_Å3": {"Ca": 12.3, "Pd": 18.2, "P": 17.7}}, "structure": {"cell": {"a": 15.393, "b": 4.018, "c": 9.342, "beta": 125.5}, "sites": [["Ca", "2a", 0, 0, 0], ["Ca", "4i", 0.3263, 0, 0.3269], ["Pd", "2c", 0, 0, 0.5], ["Pd", "4i", 0.1738, 0, 0.4175], ["Pd", "4i", 0.3022, 0, 0.9621], ["Pd", "4i", 0.4906, 0, 0.7271], ["P", "4i", 0.1067, 0, 0.8194], ["P", "4i", 0.3333, 0, 0.7302]], "relaxed_in": "r²SCAN", "starting_structure": "a calculated one from the Open Quantum Materials Database"}, "ground_state": {"method": "r²SCAN", "program": "our DFT code", "energy_above_hull_meV_per_atom": 45, "magnetic_order": "none"}, "run_times": {"this_property": ["Our DFT code, r²SCAN single point with Bader charges (14 atoms, 384 k-points): 23 s on 16 vCPUs (AMD EPYC)."]}}